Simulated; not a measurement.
{"formula": "CaMg2SbN", "space_group": "P4/mmm", "property": "relaxed structure and formation energy", "method": {"name": "r²SCAN", "program": "dft", "known_error": "On compounds other than oxides and halides in our tests, it missed measured formation enthalpies by 0.06 eV per atom and volumes by 1.6% on average. Its competing phases and elements may have used any of our builds. Put on one zero, their energies agreed within 0.13 meV per atom in nine of ten, but about one magnetic run in fifty ended in another state."}, "notes": ["A learned potential took the relaxation's first steps, and DFT finished it. No distortion of lower symmetry was looked for, except any that an order of spins or orbitals brings, so the crystal may be unstable against one.", "The values with spin–orbit coupling rest on a further run, with no atom moved. All the others leave it out.", "The hull is built from a list of measured and predicted phases of these elements, in the same method. Most of those were relaxed by a learned potential and then loosely by DFT, which in a few left the potential's cell as it was.", "The formation energy is relative to fcc Ca, hcp Mg, rhombohedral Sb and N₂ molecules.", "Our list of phases has no other structure of this formula, so none was compared.", "Its two gaps alone don't show whether spin–orbit coupling has inverted the bands.", "With spin–orbit coupling a gap in r²SCAN is usually too narrow, unless the bands are inverted, so it needn't be nearer the real one than the gap without."], "caution": "Some of these results are doubtful; see the notes after them.", "values": {"formation_energy_eV_per_atom": -0.911, "energy_above_hull_meV_per_atom": 85, "cohesive_energy_eV_per_atom": 3.48, "band_gap_eV": 0.48, "gap_is_direct": true, "least_direct_gap_eV": 0.48, "density_g_per_cm3": 4.02, "volume_Å3_per_atom": 18.56, "magnetic_order": "none", "formation_energy_with_spin_orbit_eV_per_atom": -0.911, "band_gap_with_spin_orbit_eV": 0.31, "least_direct_gap_with_spin_orbit_eV": 0.31, "dimensions_of_bonding": 3, "is_polar": false, "nearest_neighbours_Å": {"Mg–N": 2.2, "Ca–N": 2.41, "Ca–Sb": 3.1}, "neighbours": {"Ca": "2 N at 2.41 Å (180° apart) and 4 Sb at 3.10 Å", "Mg": "2 N at 2.20 Å (180° apart), 4 Mg at 3.10 Å, 4 Ca at 3.26 Å and 4 Sb at 3.26 Å", "Sb": "4 Ca at 3.10 Å and 8 Mg at 3.26 Å [cuboctahedron]", "N": "4 Mg at 2.20 Å and 2 Ca at 2.41 Å [NMg₄Ca₂ octahedron]"}, "lowest_mixture_of_other_formulas": [{"formula": "Mg3N2", "space_group": "Ia-3", "share_of_atoms": 0.5, "formation_energy_eV_per_atom": -0.922, "structure_is_from": "the Materials Project"}, {"formula": "Ca2MgSb2", "space_group": "Cmc2_1", "share_of_atoms": 0.5, "formation_energy_eV_per_atom": -1.071, "structure_is_from": "OQMD"}], "energy_above_that_mixture_meV_per_atom": 85}, "structure": {"cell": {"a": 4.39, "c": 4.815}, "sites": [["Ca", "1a", 0, 0, 0], ["Mg", "2e", 0, 0.5, 0.5], ["Sb", "1c", 0.5, 0.5, 0], ["N", "1b", 0, 0, 0.5]], "relaxed_in": "r²SCAN", "before_relaxation": {"source": "a calculated one from the Alexandria database", "space_group": "P4/mmm", "cell": {"a": 4.419, "c": 4.852}, "sites": [["Ca", "1a", 0, 0, 0], ["Mg", "2e", 0, 0.5, 0.5], ["Sb", "1c", 0.5, 0.5, 0], ["N", "1b", 0, 0, 0.5]]}}, "notes_on_the_results": {"notes": ["With a gap as narrow as this crystal's, r²SCAN can put the wrong valley lowest, as it does in Ge.", "No moments survive from a start with parallel spins.", "The band gap is direct, at Γ.", "In r²SCAN, a gap as narrow as this crystal's is often half the real one, or less."]}, "run_times": {"relaxation_and_ground_state": ["The learned potential PET-MAD, first guess at the structure, which DFT may not use (5 atoms): 15 s on 4 vCPUs (Intel Xeon).", "r²SCAN single point, 3 runs (5 atoms): from 5 s (128 k-points) to 7 s (392 k-points) on 4 vCPUs (AMD EPYC), summing to 18 s.", "r²SCAN relaxation (5 atoms, 192 k-points, 5 steps): 8 s on 4 vCPUs (AMD EPYC).", "r²SCAN single point with band energies, 6 runs (5 atoms, 250 k-points): from 5 s (bands at 3 k-points) to 8 s (bands at 128 k-points) on 4 vCPUs (AMD EPYC), summing to 35 s.", "r²SCAN+SOC single point with band energies (5 atoms, 128 k-points, bands at 8 k-points): 8 s on 4 vCPUs (AMD EPYC).", "r²SCAN+SOC single point with band energies (5 atoms, 128 k-points, with a search for the band edges over many further k-points): 5 s on 16 vCPUs (AMD EPYC).", "Together these used 6.9 vCPU-minutes."]}}